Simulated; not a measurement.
{"formula": "CsEuPSe4", "space_group": "P2_1/m", "property": "orbital make-up of the electronic states", "method": {"name": "r²SCAN+rVV10, with Löwdin's projections of the states", "program": "our DFT code", "known_error": "In our tests on 61 crystals, our DFT code and VASP agreed within 0.05 eV on a centre and 1 point on a share nine times in ten, but another choice of orbitals often changes a share by 10 to 60% of itself, and typically moves a centre by 0.1 eV, or by 0.3 for an early metal's d and 0.7 for a metal's p."}, "notes": ["Our DFT code projects the states on free atoms' orbitals, made orthogonal by Löwdin's method, and our own script averages over energy, so counts and shares are approximate.", "A shell's centre is the mean energy of the middle 80% of its filled states, over all its element's atoms, and its marks are the means around their 10% and 90% points. Its count includes its share of the bonds, so a formally empty shell has one too.", "Energies are from the valence-band top, and states are counted down to −12 eV, or −17 for Cs 5p, Eu 5d, P 3p and Se 4p. A shell may have gaps between its marks, so its centre is a mean and needn't be a level. Weight in a distant band can pull a mark far out, and the centre too.", "The shares of the highest filled and the lowest empty state are means over any states that are degenerate with them. Those within 0.3 eV can differ, since a flatter band nearby can outweigh that state.", "The rest of the states lies in shells that aren't named, such as most elements' outer s, or in no orbital, as between the atoms. Most metals' empty p shells aren't projected on, so their neighbours' counts and shares take in part of that weight.", "The empty d shell of Cs isn't projected on, so the other atoms' shares take in part of that weight.", "The d shell of Eu is wide enough to take in part of the neighbours' states, so its weight in the filled states can be too high.", "These states are calculated without spin–orbit coupling, which would split Cs 5p, Eu 4f and Se 4p.", "The remaining notes are on the crystal's structure and ground state.", "r²SCAN can make the volume of a compound of divalent Eu 5% too small.", "r²SCAN puts europium's filled 4f states too high, so the real gap may be much wider than r²SCAN's.", "r²SCAN+rVV10 can choose the wrong magnetic order, or give one to a crystal that really has none."], "caution": "The crystal's structure or ground state is in some doubt; see the notes after the results.", "values": {"filled_shells": {"Cs 5p": {"electrons_per_atom": 6.0, "centre_eV": -9.65, "lower_mark_eV": -9.9, "upper_mark_eV": -9.4}, "Eu 5d": {"electrons_per_atom": 1.4, "centre_eV": null, "lower_mark_eV": null, "upper_mark_eV": -2.3}, "Eu 4f": {"electrons_per_atom": 6.9, "centre_eV": -0.11, "lower_mark_eV": -0.2, "upper_mark_eV": 0.0}, "P 3p": {"electrons_per_atom": 2.9, "centre_eV": null, "lower_mark_eV": null, "upper_mark_eV": -5.9}, "Se 4p": {"electrons_per_atom": 4.6, "centre_eV": -3.63, "lower_mark_eV": -6.9, "upper_mark_eV": -2.2}}, "shares_within_0.3_eV_of_the_valence_band_top_percent": {"Eu 4f": 97, "Se 4p": 1, "the rest": 1}, "shares_within_0.3_eV_of_the_conduction_band_bottom_percent": {"Se 4p": 44, "Eu 4f": 13, "Eu 5d": 6, "P 3p": 1, "the rest": 35}, "shares_of_the_highest_filled_state_percent": {"Eu 4f": 95, "Se 4p": 5}, "shares_of_the_lowest_empty_state_percent": {"Eu 4f": 36, "Se 4p": 32, "Eu 5d": 5, "the rest": 27}}, "structure": {"cell": {"a": 6.601, "b": 7.06, "c": 9.856, "beta": 110.82}, "sites": [["Cs", "2e", 0.2116, 0.25, 0.422], ["Eu", "2e", 0.2795, 0.25, 0.9608], ["P", "2e", 0.6815, 0.25, 0.812], ["Se", "2e", 0.8744, 0.25, 0.0471], ["Se", "2e", 0.8841, 0.25, 0.6772], ["Se", "4f", 0.4691, 0.5033, 0.7709]], "relaxed_in": "r²SCAN+rVV10", "starting_structure": "a calculated one from the Open Quantum Materials Database"}, "ground_state": {"method": "r²SCAN+rVV10", "program": "our DFT code", "energy_above_hull_meV_per_atom": 0, "magnetic_order": "antiferromagnetic", "kind_of_order_is_decided_in_this_method": false}, "notes_on_the_results": {"notes": ["Part of Eu 5d lies far down, among the s bands, which pull its lower mark down to −14.6 eV, and can pull its centre too, which comes out at −5.39 eV, so neither is given as a value.", "Part of P 3p lies far down, among the s bands, which pull its lower mark down to −14.3 eV, and can pull its centre too, which comes out at −8.09 eV, so neither is given as a value.", "The highest energy at which Cs 5p holds most of the states is −9.40 eV, and the next band begins 2.60 eV above that.", "The remaining notes are on the crystal's structure and ground state.", "The magnetic order is undecided, since the lowest states are too close to rank with confidence."]}, "run_times": {"this_property": ["Our DFT code, r²SCAN+rVV10 single point with density of states (28 atoms, 60 k-points, 240-point k-mesh for the density of states, spin-polarised): 18 min on 16 vCPUs (Intel Xeon)."]}}